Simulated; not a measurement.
{"formula": "CaYSc2", "space_group": "P4mm", "property": "magnetic ground state among collinear orders", "method": {"name": "r²SCAN", "program": "dft", "known_error": "On metals with no moment on V to Ni or in an f shell in our tests, it told rightly whether a magnet has a net moment or is an antiferromagnet in 4 of 7, gave moments to 7 of 18 that have no magnetic order, and made weak magnets' moments several times too large. Its competing phases and elements may have used any of our builds. Put on one zero, their energies agreed within 0.13 meV per atom in nine of ten, but about one magnetic run in fifty ended in another state."}, "notes": ["The moments are spins alone, and a site's is that within a sphere whose radius is about 0.4 of its atom's shortest bond.", "A label such as Sc2 counts that element's sites, in the structure's order.", "The polarisation is averaged over about 0.1 eV, and is negative since it favours the spin of the negative moments.", "r²SCAN can give a metal moments that are too large, or that the real one lacks, and can choose the wrong order."], "caution": "Some of these results are doubtful; see the notes after them.", "values": {"magnetic_order": "ferrimagnetic", "kind_of_order_is_decided_in_this_method": true, "net_moment_μB_per_formula_unit": 0.01, "magnetisation_T": 0.001, "site_moments_μB": {"Y": -0.44, "Sc2": 0.57}, "spin_polarisation_at_fermi_level_percent": -4, "list_of_orders": [{"order": "the ground state's order (spins opposed in none of the Y–Y pairs at 3.60 Å, all of the Sc2–Y pairs at 4.04 Å and all at 5.58 Å)", "energy_meV_per_magnetic_atom": 0}, {"order": "spins opposed in none of the Y–Y pairs at 3.60 Å, all of the Sc2–Y pairs at 4.04 Å and none at 5.58 Å (0.3 μB on Y)", "energy_meV_per_magnetic_atom": 37}, {"order": "spins opposed in half of the Y–Y pairs at 3.60 Å, none of the Sc2–Y pairs at 4.04 Å and all at 5.58 Å (0.2 μB on Y and 0.2 μB on Sc)", "energy_meV_per_magnetic_atom": 79}]}, "structure": {"cell": {"a": 3.605, "c": 9.607}, "sites": [["Ca", "1a", 0, 0, 0], ["Y", "1b", 0.5, 0.5, 0.305], ["Sc", "1a", 0, 0, 0.5281], ["Sc", "1b", 0.5, 0.5, 0.7247]], "relaxed_in": "r²SCAN", "starting_structure": "a calculated one from the Alexandria database"}, "ground_state": {"method": "r²SCAN", "program": "dft", "energy_above_hull_meV_per_atom": 105}, "notes_on_the_results": {"notes": ["By their coarse meshes of k-points, the list's energies can be several meV off.", "Spins are parallel out to 3.61 Å, and opposed in all of the Sc2–Y pairs at 4.03 Å and in none of the Sc2–Sc2 pairs at 5.10 Å.", "This is the lowest state found from 19 collinear starts. The list's distances and energies, per magnetic atom, are from rougher runs with fewer k-points, on the structure relaxed from parallel spins. Some spins of a parallel start turned over by themselves, so there is no relaxed parallel state to compare with. The list leaves out the state without moments, which lies at +86. The atoms that count as magnetic here are all of the Y and half of the Sc."]}}